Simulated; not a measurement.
{"formula": "Sc2HfRu3Ge3", "space_group": "Amm2", "property": "plasma frequency and Fermi velocity", "method": {"name": "r²SCAN", "program": "The DFT code and BoltzTraP2 26.3.1", "known_error": "In our tests on 28 metals, its plasma frequencies missed the measured ones by 13% in the median and were mostly too high, most of all in the magnets Fe and FeSn, at 1.7 and 2.6 times the measured."}, "notes": ["BoltzTraP2 interpolated the bands from 240 irreducible k-points. The sums over the Fermi surface are at 300 K, without spin–orbit coupling. The plasma frequency is Drude's, unscreened. All electrons are taken to have one mean free path λ, which isn't calculated. Correlations that make electrons heavier are left out.", "These are the figures of the magnetic order that is given, and can change much with that order."], "caution": "Some of these results are doubtful; see the notes after them.", "values": {"plasma_frequency_eV": 3.59, "rms_fermi_velocity_1e5_m_per_s": 4.74, "resistivity_times_mean_free_path_1e-16_ohm_m2": 18.9, "lowest_plasma_frequency_eV": 1.14, "highest_plasma_frequency_eV": 5.95, "resistivity_times_mean_free_path_along_best_axis_1e-16_ohm_m2": 7.05, "resistivity_times_mean_free_path_along_worst_axis_1e-16_ohm_m2": 144, "spin_polarisation_of_current_percent": 2}, "structure": {"cell": {"a": 3.554, "b": 11.89, "c": 6.885}, "sites": [["Sc", "4d", 0, 0.2031, 0], ["Hf", "2a", 0, 0, 0.3917], ["Ru", "2b", 0.5, 0, 0.0481], ["Ru", "4e", 0.5, 0.1228, 0.668], ["Ge", "2a", 0, 0, 0.7992], ["Ge", "4e", 0.5, 0.1683, 0.2952]], "relaxed_in": "r²SCAN", "starting_structure": "a calculated one from the Open Quantum Materials Database"}, "ground_state": {"method": "r²SCAN", "program": "dft", "energy_above_hull_meV_per_atom": 0, "magnetic_order": "ferrimagnetic", "kind_of_order_is_decided_in_this_method": false}, "notes_on_the_results": {"notes": ["The plasma frequency is 5.95 eV along a, 1.41 along c and 1.14 along b, with a root mean square of 3.59.", "The resistivity times λ is 7.05 × 10⁻¹⁶ Ω m² along a, 100 along c and 144 along b, with a harmonic mean of 18.9.", "The mean plasma frequency is 2.52 eV for the spin of the positive moments and 2.56 eV for the spin of the negative moments, which add in squares. In these sums the two spins have 0.18 and 0.17 states per eV and atom, with root-mean-square velocities of 4.61 and 4.88 × 10⁵ m/s. With one relaxation time, the current's spin polarisation is 2%, in favour of the spin of the negative moments.", "Its free electrons move almost only along one direction. Such a metal often opens a gap by a Peierls distortion, which needs a larger cell or less symmetry than the relaxation allows.", "The remaining notes are on the crystal's structure and ground state.", "The magnetic order is undecided, since the lowest states are too close to rank with confidence. DFT often gives a metal weak moments that the real one lacks, so this one's may not be real."]}, "run_times": {"this_property": ["r²SCAN single point with band energies, 3 runs (9 atoms, 672 k-points, spin-polarised): from 44 s (bands at 96 k-points) to 76 s (bands at 320 k-points) on 16 vCPUs (AMD EPYC), summing to 3.0 min.", "BoltzTraP2, band interpolation and Boltzmann transport, 2 runs (9 atoms, 10 bands): 5 s (96 irreducible k-points) and 5 s (240 irreducible k-points) on 4 vCPUs (AMD EPYC).", "Together these used 48 vCPU-minutes."]}}